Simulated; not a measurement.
{"material": "amorphous Zr₇₈Ti₂₂ oxide", "family": "amorphous high-κ oxides", "design": {"base": "Zr", "second": "Ti", "second_percent": 22, "third": null, "third_percent": 0, "fourth": null, "fourth_percent": 0, "nitrogen": 0}, "nominal_atomic_percent": {"O": 66.67, "Ti": 7.33, "Zr": 26.0}, "method": "One cell of this glass, which learned potentials quenched from the melt and DFT then relaxed. One cell's values scatter about the glass's. Springs kept the hot anions from pairing. So fast a quench leaves more disorder than a real glass has, and the composition may really crystallise or unmix. VASP then calculated the cells in r²SCAN+rVV10 at one k-point, without spin. A cell counts as relaxed if no force is over 0.15 eV/Å. A learned potential proposes how the ions follow a strain or a field, and directions in which it slides are pinned. That can leave one cell's modulus a fifth too high. The moduli are Voigt's averages, an upper bound. Neighbours are counted within 1.32 times the cation's usual distance to its three nearest anions, and their means are over the cations. The mean bond length averages each kind of bond's median. The formation energy is from the elements' crystals and molecules, whose runs had their own cutoff and k-meshes, with no correction. The electrons' responses are plain r²SCAN's. The spectrum is of independent electrons on a finer mesh, with the empty bands raised by HSE06's shift. Tauc's line is fitted where α is 30,000 to 200,000 per cm, and no gap is given where it ends well below the cells' lowest transitions. The index is at 633 nm, from ε∞ in a finite field, with that spectrum's dispersion.", "check_against_measurements": {"summary": "Against measurements on dense films and bulk glasses of oxides and oxynitrides, this method's mean error, and its root-mean-square error in a change, were: density 1% low and 5% (45 cases); Young's modulus 18% low and 21% (29 cases); index 1% high and 3% (34 cases); dielectric constant κ 3% low and 37% (76 cases); Tauc gap 13% low and 23% (31 cases, and 1 with no value). Over amorphous materials of all sorts, they were 1% high and 2% for 50 bond lengths, and 1% high and 13% for 53 coordination numbers. No formation energy or thermal conductivity was compared.", "properties": {"density": {"bar": "met", "least_change_taken_as_resolved": "12%"}, "Young's modulus": {"bar": "missed, with an error in a change of 21% (23% among films), against a bar of 11% and 64% for predicting no change", "least_change_taken_as_resolved": "26%"}, "refractive index": {"bar": "missed, with an error in a change of 4.1% among films, against a bar of 3.5% and 19% for predicting no change", "least_change_taken_as_resolved": "7%"}, "dielectric constant κ": {"bar": "missed, with an error in a change of 37% (45% among films), against a bar of 15% and 90% for predicting no change", "least_change_taken_as_resolved": "57%"}, "Tauc gap": {"bar": "missed, with an error in a change of 23%, against a bar of 9% and 39% for predicting no change", "least_change_taken_as_resolved": "26%"}, "mean bond length": {"bar": "missed, with an error in a change of 2.7% among films, against a bar of 2% and 22% for predicting no change", "least_change_taken_as_resolved": "4%"}, "mean coordination number": {"bar": "missed, with an error in a change of 13% (15% among films), against a bar of 10% and 69% for predicting no change", "least_change_taken_as_resolved": "17%"}}}, "known_limit": "In the comparison with measurements, five of nine films with much La or Zr had a calculated κ of 1.6 to 1.8 times the measured one, though two of LaLuO₃ had a third too little. So a rise in κ that comes from adding either may not be real.", "atoms_in_the_cell": {"O": 68, "Ti": 8, "Zr": 26}, "density_g_per_cm3": 5.263, "youngs_modulus_gpa": 153.473, "mean_coordination": 6.559, "mean_bond_length_angstrom": 2.111, "formation_energy_ev_per_atom": -3.587, "bulk_modulus_gpa": 148.173, "shear_modulus_gpa": 57.811, "failures": [], "structure_from_the_learned_potential": {"cubic_cell_side_angstrom": 10.666, "positions_angstrom": {"O": [[2.287, 4.323, 8.372], [10.378, 10.421, 8.955], [2.732, 6.896, 2.065], [1.884, 1.824, 9.354], [7.614, 4.702, 6.466], [4.723, 5.479, 8.005], [9.625, 7.849, 8.201], [2.027, 9.174, 6.997], [5.556, 4.832, 0.228], [10.263, 2.121, 8.132], [6.999, 6.955, 5.755], [1.761, 4.054, 0.199], [2.954, 0.966, 4.348], [3.601, 4.505, 1.871], [4.992, 2.028, 3.506], [8.019, 1.258, 3.526], [0.68, 3.555, 3.26], [8.078, 10.461, 7.845], [2.465, 9.857, 9.578], [3.412, 1.043, 7.079], [0.168, 0.611, 3.641], [8.201, 6.809, 3.347], [5.073, 2.977, 8.73], [0.836, 0.903, 6.354], [9.947, 8.76, 2.674], [5.857, 7.57, 0.701], [8.836, 7.768, 0.386], [0.954, 8.101, 4.827], [3.521, 9.266, 4.948], [8.275, 1.677, 10.125], [9.02, 3.965, 4.507], [3.571, 6.247, 10.461], [2.312, 5.451, 4.179], [4.784, 8.049, 3.177], [7.733, 9.39, 4.905], [9.715, 5.115, 8.07], [9.578, 10.455, 0.697], [8.351, 5.171, 1.141], [9.612, 2.135, 1.681], [4.306, 8.337, 9.425], [4.187, 6.813, 5.448], [9.933, 3.629, 10.199], [4.917, 0.287, 9.361], [0.0, 6.119, 3.072], [6.251, 1.477, 6.534], [5.901, 4.995, 3.096], [1.526, 6.044, 6.478], [7.585, 2.959, 8.262], [6.121, 10.484, 1.972], [7.122, 5.265, 8.911], [1.144, 8.615, 0.657], [5.363, 9.108, 7.066], [5.595, 10.586, 4.709], [1.44, 7.123, 8.954], [7.187, 10.233, 10.303], [3.745, 10.236, 1.155], [9.684, 6.59, 5.778], [7.138, 7.798, 8.794], [3.98, 2.294, 0.523], [0.363, 3.584, 6.184], [8.862, 1.455, 5.969], [2.887, 3.286, 5.925], [1.301, 0.789, 0.925], [6.913, 2.657, 1.182], [10.138, 9.473, 6.093], [2.074, 9.52, 2.999], [0.267, 6.01, 0.604], [5.232, 3.979, 5.914]], "Ti": [[10.007, 2.227, 3.403], [2.839, 0.789, 10.597], [9.868, 0.3, 7.239], [6.047, 4.036, 7.613], [0.566, 9.813, 1.853], [2.431, 7.971, 10.187], [7.39, 0.527, 5.072], [9.342, 6.578, 1.624]], "Zr": [[4.446, 1.972, 5.528], [1.544, 10.244, 5.014], [4.712, 6.326, 1.835], [0.561, 5.099, 9.484], [8.207, 6.519, 7.542], [3.649, 4.062, 10.051], [10.44, 1.544, 10.248], [7.402, 5.333, 4.44], [5.185, 3.227, 2.018], [6.738, 1.067, 8.607], [2.762, 7.531, 4.004], [3.395, 5.204, 6.395], [8.827, 9.133, 9.639], [7.867, 0.797, 1.423], [1.712, 2.394, 7.364], [5.418, 9.547, 0.246], [1.559, 5.048, 2.015], [9.131, 3.343, 6.779], [0.63, 7.773, 7.02], [3.73, 9.862, 7.89], [0.384, 5.126, 4.846], [5.617, 6.616, 9.541], [7.912, 3.814, 10.392], [5.616, 8.45, 5.278], [9.367, 8.197, 4.448], [4.164, 10.443, 3.205]]}}, "structure_relaxed_by_dft": {"cubic_cell_side_angstrom": 10.663, "positions_angstrom": {"O": [[2.292, 4.318, 8.345], [10.38, 10.415, 8.957], [2.721, 6.898, 2.071], [1.901, 1.826, 9.345], [7.613, 4.693, 6.465], [4.714, 5.457, 8.018], [9.634, 7.824, 8.236], [2.005, 9.193, 7.008], [5.549, 4.819, 0.224], [10.26, 2.113, 8.127], [6.994, 6.944, 5.762], [1.775, 4.062, 0.185], [2.951, 0.966, 4.329], [3.596, 4.507, 1.879], [4.996, 2.039, 3.504], [8.023, 1.228, 3.525], [0.678, 3.563, 3.251], [8.082, 10.47, 7.852], [2.462, 9.848, 9.574], [3.404, 1.031, 7.053], [0.17, 0.619, 3.626], [8.202, 6.804, 3.357], [5.091, 2.949, 8.712], [0.821, 0.901, 6.346], [9.952, 8.774, 2.69], [5.853, 7.567, 0.703], [8.83, 7.787, 0.416], [0.95, 8.102, 4.835], [3.512, 9.267, 4.97], [8.285, 1.679, 10.117], [9.014, 3.957, 4.497], [3.58, 6.245, 10.464], [2.314, 5.448, 4.185], [4.776, 8.062, 3.182], [7.724, 9.373, 4.915], [9.708, 5.101, 8.073], [9.578, 10.457, 0.706], [8.362, 5.169, 1.136], [9.6, 2.147, 1.682], [4.308, 8.329, 9.399], [4.173, 6.823, 5.467], [9.946, 3.625, 10.197], [4.894, 0.288, 9.361], [0.002, 6.132, 3.081], [6.251, 1.47, 6.529], [5.9, 5.005, 3.077], [1.518, 6.04, 6.48], [7.585, 2.958, 8.258], [6.1, 10.492, 1.963], [7.12, 5.264, 8.907], [1.13, 8.621, 0.652], [5.379, 9.123, 7.064], [5.595, 10.58, 4.698], [1.459, 7.119, 8.955], [7.181, 10.24, 10.304], [3.73, 10.22, 1.143], [9.681, 6.588, 5.787], [7.14, 7.801, 8.798], [3.977, 2.302, 0.513], [0.368, 3.579, 6.17], [8.858, 1.45, 5.965], [2.894, 3.277, 5.91], [1.302, 0.791, 0.919], [6.916, 2.661, 1.18], [10.117, 9.455, 6.11], [2.074, 9.511, 2.996], [0.259, 6.009, 0.605], [5.245, 3.986, 5.907]], "Ti": [[10.003, 2.239, 3.4], [2.844, 0.792, 10.588], [9.861, 0.297, 7.239], [6.057, 4.043, 7.606], [0.56, 9.822, 1.854], [2.433, 7.975, 10.2], [7.387, 0.512, 5.078], [9.337, 6.58, 1.635]], "Zr": [[4.454, 1.975, 5.508], [1.551, 10.245, 5.012], [4.707, 6.327, 1.839], [0.567, 5.107, 9.478], [8.205, 6.523, 7.537], [3.656, 4.058, 10.019], [10.438, 1.548, 10.246], [7.394, 5.319, 4.439], [5.176, 3.23, 2.001], [6.721, 1.073, 8.609], [2.756, 7.533, 4.012], [3.388, 5.194, 6.392], [8.825, 9.131, 9.641], [7.859, 0.8, 1.423], [1.714, 2.385, 7.35], [5.416, 9.54, 0.245], [1.561, 5.044, 2.014], [9.136, 3.336, 6.785], [0.633, 7.771, 7.032], [3.727, 9.853, 7.879], [0.385, 5.13, 4.851], [5.614, 6.613, 9.538], [7.921, 3.81, 10.384], [5.613, 8.446, 5.278], [9.372, 8.196, 4.457], [4.161, 10.428, 3.195]]}}, "run_times": ["melt and quench on the learned potential PET-MAD-S 1.6 (with VASP's single points, to correct its pressure), 6 runs (99 to 102 atoms): 4,919 to 7,492 s each on 4 vCPUs (AMD EPYC, Intel Xeon).", "r²SCAN+rVV10 relaxation in VASP, 6 runs (99 to 102 atoms): 416 to 1,902 s each on 16 vCPUs (AMD EPYC, Intel Xeon).", "r²SCAN response to a field in VASP, 4 runs (99 to 102 atoms): 1,101 to 2,874 s each on 16 vCPUs (AMD EPYC, Intel Xeon).", "r²SCAN+rVV10 force constants in VASP, 4 runs (99 to 102 atoms): 539 to 2,205 s each on 16 vCPUs (AMD EPYC, Intel Xeon).", "r²SCAN+rVV10 elastic constants in VASP, 6 runs (99 to 102 atoms): 1,248 to 4,019 s each on 16 vCPUs (AMD EPYC, Intel Xeon).", "HSE06 levels in VASP, 4 runs (99 to 102 atoms): 237 to 352 s each on 16 vCPUs (AMD EPYC, Intel Xeon).", "r²SCAN optical spectrum in VASP, 4 runs (99 to 102 atoms): 729 to 1,103 s each on 16 vCPUs (AMD EPYC, Intel Xeon)."]}